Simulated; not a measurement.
{"formula": "Na2Bi5AuO11", "space_group": "P4/mbm", "property": "band gap", "method": {"name": "HSE06, without phonons or spin–orbit coupling, but for the values that name the coupling", "program": "dft", "known_error": "In our tests on 56 compounds of Tl, Pb or Bi, HSE06 without spin–orbit coupling missed the measured gap by 0.5 eV on average, and was usually too wide."}, "notes": ["HSE06's band edges were sought on its k-mesh, at points where the ground state's bands lie at or near their edges, and where its own levels pointed to a narrower gap. So a place that symmetry doesn't fix is usually taken from those bands, and is only rough.", "The change that spin–orbit coupling makes to the gap is from HSE06 made self-consistent with it.", "HSE06's band edges weren't searched for again with the coupling, so its gap with that may really be narrower.", "In our tests on 16 gaps under 4 eV, HSE06 with the coupling was 0.2 eV narrower than measured on average, and it can be 1 eV narrower in an ionic crystal.", "Coordinates of k are in the reciprocal axes of the conventional cell."], "caution": "The crystal's structure or ground state is in some doubt; see the notes after the results.", "structure": {"cell": {"a": 12.279, "c": 3.875}, "sites": [["Na", "4g", 0.206, 0.706, 0], ["Bi", "2d", 0, 0.5, 0], ["Bi", "8j", 0.0475, 0.2305, 0.5], ["Au", "2a", 0, 0, 0], ["O", "2c", 0, 0.5, 0.5], ["O", "4h", 0.2907, 0.7907, 0.5], ["O", "8i", 0.0025, 0.6706, 0], ["O", "8i", 0.1093, 0.1222, 0]], "relaxed_in": "r²SCAN", "starting_structure": "a measured one from the Crystallography Open Database"}, "values": {"band_gap_eV": 1.97, "gap_type": "indirect", "valence_top_at": "near k = (0.22, 0.22, 0.5)", "conduction_bottom_at": "Γ", "least_direct_gap_eV": 2.63, "least_direct_gap_at": "Γ", "band_gap_with_spin_orbit_eV": 1.74, "least_direct_gap_with_spin_orbit_eV": 2.38}, "ground_state": {"method": "r²SCAN", "program": "dft", "energy_above_hull_meV_per_atom": 67, "band_gap_eV": 1.32, "band_gap_with_spin_orbit_eV": 1.14, "magnetic_order": "none"}, "notes_on_the_results": {"notes": ["The remaining notes are on the crystal's structure and ground state.", "The ground state's band edges weren't searched for again with spin–orbit coupling, so its gap with that may be too wide."]}, "run_times": {"this_property": ["HSE06 single point with band energies (38 atoms, 32 k-points, bands at 2 k-points): 46 s on 32 vCPUs (AMD EPYC).", "HSE06 single point with band energies (38 atoms, 6 k-points, bands at 1 k-point): 19 s on 16 vCPUs (AMD EPYC).", "HSE06+SOC single point with band energies (38 atoms, 6 k-points, bands at 1 k-point): 71 s on 32 vCPUs (AMD EPYC).", "Together these used 67 vCPU-minutes."]}}